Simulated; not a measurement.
{"formula": "C9H9BrN2O4", "space_group": "P-1", "property": "electric field gradients and quadrupole couplings", "method": {"name": "r²SCAN+rVV10", "program": "dft", "known_error": "In our tests on 74 crystals, 83 quadrupole couplings of various elements lay typically 10% from the measured ones, and within 25% four times in five, though small ones can be far off."}, "notes": ["The gradients are for atoms at rest. Vzz is the tensor's principal value of largest size. A coupling is the size of eQVzz/h, for the isotope's tabulated quadrupole moment Q (Stone, IAEA, INDC(NDS)-0833, 2021). A site's number counts its element's sites in the structure's order.", "Our tests had no ²H, and no ¹⁴N in a molecule. Where water or a CH₃, NH₃ or NH₄ group turns, a measured coupling is an average, and can be far smaller.", "The remaining notes are on the crystal's structure and ground state.", "In a crystal of molecules, the gap in r²SCAN+rVV10 was typically 35 to 45% narrower than by G₀W₀ in our tests."], "caution": "Some of these results are doubtful; see the notes after them.", "values": {"sites": {"C1": {"Vzz_1e21_V_per_m2": 3.91, "asymmetry": 0.29}, "C2": {"Vzz_1e21_V_per_m2": 3.56, "asymmetry": 0.35}, "C3": {"Vzz_1e21_V_per_m2": 3.2, "asymmetry": 0.57}, "C4": {"Vzz_1e21_V_per_m2": 3.53, "asymmetry": 0.65}, "C5": {"Vzz_1e21_V_per_m2": -2.65, "asymmetry": 0.88}, "C6": {"Vzz_1e21_V_per_m2": 2.96, "asymmetry": 0.72}, "C7": {"Vzz_1e21_V_per_m2": 3.44, "asymmetry": 0.42}, "C8": {"Vzz_1e21_V_per_m2": 1.64, "asymmetry": 0.64}, "C9": {"Vzz_1e21_V_per_m2": -3.13, "asymmetry": 0.58}, "H1": {"Vzz_1e21_V_per_m2": 2.65, "asymmetry": 0.05, "isotope": "2H", "quadrupole_coupling_size_MHz": 0.183, "highest_NQR_line_MHz": 0.139}, "H2": {"Vzz_1e21_V_per_m2": 2.11, "asymmetry": 0.25, "isotope": "2H", "quadrupole_coupling_size_MHz": 0.146, "highest_NQR_line_MHz": 0.118}, "H3": {"Vzz_1e21_V_per_m2": 2.78, "asymmetry": 0.06, "isotope": "2H", "quadrupole_coupling_size_MHz": 0.192, "highest_NQR_line_MHz": 0.147}, "H4": {"Vzz_1e21_V_per_m2": 1.23, "asymmetry": 0.38, "isotope": "2H", "quadrupole_coupling_size_MHz": 0.085, "highest_NQR_line_MHz": 0.072}, "H5": {"Vzz_1e21_V_per_m2": 2.9, "asymmetry": 0.2, "isotope": "2H", "quadrupole_coupling_size_MHz": 0.201, "highest_NQR_line_MHz": 0.161}, "H6": {"Vzz_1e21_V_per_m2": 2.81, "asymmetry": 0.05, "isotope": "2H", "quadrupole_coupling_size_MHz": 0.195, "highest_NQR_line_MHz": 0.149}, "H7": {"Vzz_1e21_V_per_m2": 2.9, "asymmetry": 0.09, "isotope": "2H", "quadrupole_coupling_size_MHz": 0.2, "highest_NQR_line_MHz": 0.155}, "H8": {"Vzz_1e21_V_per_m2": 2.58, "asymmetry": 0.09, "isotope": "2H", "quadrupole_coupling_size_MHz": 0.178, "highest_NQR_line_MHz": 0.138}, "H9": {"Vzz_1e21_V_per_m2": 3.04, "asymmetry": 0.2, "isotope": "2H", "quadrupole_coupling_size_MHz": 0.21, "highest_NQR_line_MHz": 0.168}, "O1": {"Vzz_1e21_V_per_m2": 10.2, "asymmetry": 0.95, "isotope": "17O", "quadrupole_coupling_size_MHz": 6.34, "highest_NQR_line_MHz": 1.69}, "O2": {"Vzz_1e21_V_per_m2": -14.7, "asymmetry": 0.16, "isotope": "17O", "quadrupole_coupling_size_MHz": 9.08, "highest_NQR_line_MHz": 2.71}, "O3": {"Vzz_1e21_V_per_m2": -13.6, "asymmetry": 0.36, "isotope": "17O", "quadrupole_coupling_size_MHz": 8.39, "highest_NQR_line_MHz": 2.46}, "O4": {"Vzz_1e21_V_per_m2": 11.4, "asymmetry": 0.13, "isotope": "17O", "quadrupole_coupling_size_MHz": 7.03, "highest_NQR_line_MHz": 2.1}, "N1": {"Vzz_1e21_V_per_m2": 3.88, "asymmetry": 1.0, "isotope": "14N", "quadrupole_coupling_size_MHz": 1.92, "highest_NQR_line_MHz": 1.92}, "N2": {"Vzz_1e21_V_per_m2": -6.43, "asymmetry": 0.52, "isotope": "14N", "quadrupole_coupling_size_MHz": 3.18, "highest_NQR_line_MHz": 2.79}, "Br": {"Vzz_1e21_V_per_m2": 78.1, "asymmetry": 0.08, "Vzz_axis": "towards a neighbouring C", "isotope": "79Br", "quadrupole_coupling_size_MHz": 583, "highest_NQR_line_MHz": 292}}}, "structure": {"cell": {"a": 5.613, "b": 9.448, "c": 10.088, "alpha": 82.72, "beta": 75.85, "gamma": 86.72}, "sites": [["C", "2i", 0.0614, 0.0823, 0.1224], ["C", "2i", 0.0897, 0.4072, 0.2924], ["C", "2i", 0.1165, 0.293, 0.5341], ["C", "2i", 0.1421, 0.716, 0.3852], ["C", "2i", 0.1654, 0.2798, 0.9443], ["C", "2i", 0.1792, 0.8603, 0.8424], ["C", "2i", 0.212, 0.3431, 0.4023], ["C", "2i", 0.2315, 0.1519, 0.0173], ["C", "2i", 0.2411, 0.7358, 0.9127], ["H", "2i", 0.1095, 0.9827, 0.1773], ["H", "2i", 0.1243, 0.579, 0.075], ["H", "2i", 0.2449, 0.2541, 0.5959], ["H", "2i", 0.2512, 0.6276, 0.5461], ["H", "2i", 0.267, 0.4382, 0.7847], ["H", "2i", 0.4107, 0.3405, 0.3675], ["H", "2i", 0.4186, 0.1114, 0.9864], ["H", "2i", 0.4211, 0.6831, 0.8903], ["H", "2i", 0.4948, 0.3082, 0.8082], ["O", "2i", 0.1442, 0.5773, 0.6807], ["O", "2i", 0.1847, 0.7652, 0.2628], ["O", "2i", 0.2274, 0.4457, 0.1772], ["O", "2i", 0.3219, 0.67, 0.4423], ["N", "2i", 0.0696, 0.6696, 0.0168], ["N", "2i", 0.323, 0.3513, 0.8421], ["Br", "2i", 0.414, 0.9577, 0.6978]], "relaxed_in": "r²SCAN+rVV10", "starting_structure": "a measured one from the Crystallography Open Database"}, "ground_state": {"method": "r²SCAN+rVV10", "program": "dft", "energy_above_hull_meV_per_atom": 242, "magnetic_order": "none"}, "notes_on_the_results": {"notes": ["By Löwdin's projections, Br's p orbital along the axis of Vzz holds 1.18 electrons, and the two across it 1.94 each on average. These counts move charge from anions to cations, so they compare only between sites with like neighbours, and to about 0.03 electron. In our tests such counts followed large changes of a gradient, but not always those of about 10%.", "Where the asymmetry is near 1, Vzz's sign and axis say little."]}, "run_times": {"this_property": ["r²SCAN+rVV10 single point with electric field gradients (50 atoms, 84 k-points): 23 s on 16 vCPUs (AMD EPYC).", "r²SCAN+rVV10 single point (50 atoms, 84 k-points): 30 s on 16 vCPUs (AMD EPYC).", "Together these used 14 vCPU-minutes."]}}